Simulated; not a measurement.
{"formula": "Ni3GaGe3", "space_group": "R-3", "property": "plasma frequency and Fermi velocity", "method": {"name": "r²SCAN", "program": "The DFT code and BoltzTraP2 26.3.1", "known_error": "In our tests on 28 metals, its plasma frequencies missed the measured ones by 13% in the median and were mostly too high, most of all in the magnets Fe and FeSn, at 1.7 and 2.6 times the measured."}, "notes": ["BoltzTraP2 interpolated the bands from 226 irreducible k-points. The sums over the Fermi surface are at 300 K, without spin–orbit coupling. The plasma frequency is Drude's, unscreened. All electrons are taken to have one mean free path λ, which isn't calculated. Correlations that make electrons heavier are left out."], "values": {"plasma_frequency_eV": 4.15, "rms_fermi_velocity_1e5_m_per_s": 6.31, "resistivity_times_mean_free_path_1e-16_ohm_m2": 19.0, "lowest_plasma_frequency_eV": 3.78, "highest_plasma_frequency_eV": 4.79, "resistivity_times_mean_free_path_along_best_axis_1e-16_ohm_m2": 14.0, "resistivity_times_mean_free_path_along_worst_axis_1e-16_ohm_m2": 23.1}, "structure": {"cell": {"a": 7.067, "c": 14.011}, "sites": [["Ni", "18f", 0.0028, 0.3417, 0.4489], ["Ga", "6c", 0, 0, 0.1676], ["Ge", "18f", 0.0099, 0.3065, 0.6149]], "relaxed_in": "r²SCAN", "starting_structure": "a calculated one from the Alexandria database"}, "ground_state": {"method": "r²SCAN", "program": "dft", "energy_above_hull_meV_per_atom": 110, "magnetic_order": "none"}, "notes_on_the_results": {"notes": ["The plasma frequency is 3.78 eV in the ab plane and 4.79 along c, with a root mean square of 4.15. On their own k-mesh, these sums have 0.24 states per eV and atom at the Fermi level.", "The resistivity times λ is 23.1 × 10⁻¹⁶ Ω m² in the ab plane and 14.0 along c, with a harmonic mean of 19.0."]}, "run_times": {"this_property": ["r²SCAN single point with band energies, 3 runs (14 atoms, 7×7×7 k-mesh): from 23 s (bands at 86 k-points) to 53 s (bands at 320 k-points) on 16 vCPUs (Intel Xeon), summing to 1.8 min.", "BoltzTraP2, band interpolation and Boltzmann transport, 2 runs (14 atoms): 5 s (5 bands, 86 irreducible k-points) and 6 s (6 bands, 226 irreducible k-points) on 4 vCPUs (Intel Xeon).", "Together these used 30 vCPU-minutes."]}}